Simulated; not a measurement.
{"formula": "LiZnP", "space_group": "F-43m", "property": "the gap and the moments in HISS, a hybrid with two range separations", "method": {"name": "a middle-range hybrid, starting from the crystal as relaxed in r²SCAN", "program": "dft", "run_in": "HISS", "in_general": "HISS has exact exchange only at middle range (Lucero et al., 2012). Spin–orbit coupling and zero-point motion are left out. Allowing for those, in our tests it usually beat HSE06 in main-group semiconductors above 1.5 eV (tetrahedral ones mostly within 0.3), copper and silver halides, and wide-gap ionic crystals, though there it stays too narrow. Narrower gaps were too wide, and transition-metal oxides' by up to 3 eV. The DFT code gives the levels and the moments, and our own scripts find the band edges among them.", "caveats": ["The authors of HISS fitted its three parameters partly to the band gaps of a small set of solids, and this crystal may have been among them."]}, "notes": ["The DFT code calculated the crystal as relaxed in r²SCAN, with no atom moved, in HISS, which has exact exchange only at middle range, on PBE: at most 36%, where two electrons are 0.8 Å apart, and none where they meet or are far apart."], "values": {"band_gap_by_HISS_in_eV": 2.15, "excess_of_the_least_direct_gap_over_the_band_gap_by_HISS_in_eV": 0.89}, "structure": {"cell": {"a": 5.705}, "sites": [["Li", "4a", 0, 0, 0], ["Zn", "4b", 0.5, 0.5, 0.5], ["P", "4c", 0.25, 0.25, 0.25]], "relaxed_in": "r²SCAN", "starting_structure": "a measured one from the Crystallography Open Database"}, "notes_on_the_results": {"notes": ["Band gap (HISS): 2.15 eV, indirect, from Γ to X. The least direct gap is 3.04 eV, at Γ. r²SCAN's own gap is 1.58 eV, and its least direct gap is 2.17 eV."]}, "run_times": {"this_calculation": ["HISS single point (3 atoms, 6×6×6 k-mesh): 4 s on 16 vCPUs (Intel Xeon)."]}}